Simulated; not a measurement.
{"formula": "PbGdCuSe3", "space_group": "Cmcm", "property": "orbital make-up of the electronic states", "method": {"name": "r²SCAN+rVV10, with Löwdin's projections of the states", "program": "our DFT code", "known_error": "In our tests on 61 crystals, our DFT code and VASP agreed within 0.05 eV on a centre and 1 point on a share nine times in ten, but another choice of orbitals often changes a share by 10 to 60% of itself, and typically moves a centre by 0.1 eV, or by 0.3 for an early metal's d and 0.7 for a metal's p."}, "notes": ["Our DFT code projects the states on free atoms' orbitals, made orthogonal by Löwdin's method, and our own script averages over energy, so counts and shares are approximate.", "A shell's centre is the mean energy of the middle 80% of its filled states, over all its element's atoms, and its marks are the means around their 10% and 90% points. Its count includes its share of the bonds, so a formally empty shell has one too.", "r²SCAN puts Gd's filled 4f states about 3 eV too high, and its empty ones too low.", "Energies are from the valence-band top, and states are counted down to −12 eV, or −17 for Pb 6s, Pb 6p, Gd 5d and Se 4p. A shell may have gaps between its marks, so its centre is a mean and needn't be a level. Weight in a distant band can pull a mark far out, and the centre too.", "The shares of the highest filled and the lowest empty state are means over any states that are degenerate with them. Those within 0.3 eV can differ, since a flatter band nearby can outweigh that state.", "The rest of the states lies in shells that aren't named, such as most elements' outer s, or in no orbital, as between the atoms. Most metals' empty p shells aren't projected on, so their neighbours' counts and shares take in part of that weight.", "The d shell of Gd is wide enough to take in part of the neighbours' states, so its weight in the filled states can be too high.", "These states are calculated without spin–orbit coupling, which would split Gd 4f, Pb 6p and Se 4p.", "The remaining notes are on the crystal's structure and ground state.", "The gap in r²SCAN+rVV10 is typically 20 to 30% too narrow, by our tests.", "With spin–orbit coupling a gap in r²SCAN+rVV10 is usually too narrow, so it needn't be nearer the real one than the gap without.", "r²SCAN+rVV10 can choose the wrong magnetic order, or give one to a crystal that really has none."], "values": {"filled_shells": {"Pb 6s": {"electrons_per_atom": 2.0, "centre_eV": -7.67, "lower_mark_eV": -9.2, "upper_mark_eV": -2.3}, "Pb 6p": {"electrons_per_atom": 1.5, "centre_eV": null, "lower_mark_eV": null, "upper_mark_eV": -1.4}, "Gd 5d": {"electrons_per_atom": 2.0, "centre_eV": null, "lower_mark_eV": null, "upper_mark_eV": -0.9}, "Gd 4f": {"electrons_per_atom": 7.1, "centre_eV": -4.9, "lower_mark_eV": -5.0, "upper_mark_eV": -4.8}, "Cu 3d": {"electrons_per_atom": 9.7, "centre_eV": -1.89, "lower_mark_eV": -3.2, "upper_mark_eV": -0.7}, "Se 4p": {"electrons_per_atom": 4.7, "centre_eV": -2.67, "lower_mark_eV": -4.5, "upper_mark_eV": -0.7}}, "shares_within_0.3_eV_of_the_valence_band_top_percent": {"Se 4p": 56, "Cu 3d": 34, "Gd 5d": 3, "Pb 6p": 2, "Pb 6s": 2, "Gd 4f": 2, "the rest": 2}, "shares_within_0.3_eV_of_the_conduction_band_bottom_percent": {"Gd 5d": 34, "Pb 6p": 33, "Gd 4f": 11, "Se 4p": 10, "Cu 3d": 2, "the rest": 10}, "shares_of_the_highest_filled_state_percent": {"Se 4p": 62, "Cu 3d": 31, "Pb 6p": 2, "Gd 4f": 2, "Pb 6s": 2, "the rest": 3}, "shares_of_the_lowest_empty_state_percent": {"Pb 6p": 45, "Gd 5d": 28, "Se 4p": 9, "Cu 3d": 3, "Gd 4f": 3, "the rest": 12}}, "structure": {"cell": {"a": 4.053, "b": 13.448, "c": 10.639}, "sites": [["Pb", "4c", 0, 0.2428, 0.25], ["Gd", "4a", 0, 0, 0], ["Cu", "4c", 0, 0.5308, 0.25], ["Se", "4c", 0, 0.9212, 0.25], ["Se", "8f", 0, 0.3581, 0.5688]], "relaxed_in": "r²SCAN+rVV10", "starting_structure": "a calculated one, made by putting other elements into a structure from the Materials Project or the Crystallography Open Database and relaxing it with the learned potential PET-OMat"}, "ground_state": {"method": "r²SCAN+rVV10", "program": "our DFT code", "energy_above_hull_meV_per_atom": 2, "magnetic_order": "antiferromagnetic"}, "notes_on_the_results": {"notes": ["Part of Pb 6p lies far down, among the s bands, which pull its lower mark down to −12.3 eV, and can pull its centre too, which comes out at −4.31 eV, so neither is given as a value.", "Part of Gd 5d lies far down, among the s bands, which pull its lower mark down to −11.9 eV, and can pull its centre too, which comes out at −3.59 eV, so neither is given as a value."]}, "run_times": {"this_property": ["Our DFT code, r²SCAN+rVV10 single point with density of states (12 atoms, 147 k-points, 1,176-point k-mesh for the density of states, spin-polarised): 1.8 min on 16 vCPUs (AMD EPYC)."]}}